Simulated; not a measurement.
{"formula": "Hf2ZrNi2Pd2Sb4", "space_group": "Pm", "property": "electric field gradients and quadrupole couplings", "method": {"name": "r²SCAN", "program": "our DFT code", "known_error": "In our tests on 74 crystals, 83 quadrupole couplings of various elements lay typically 10% from the measured ones, and within 25% four times in five, though small ones can be far off."}, "notes": ["The gradients are for atoms at rest. Vzz is the tensor's principal value of largest size. A coupling is the size of eQVzz/h, for the isotope's tabulated quadrupole moment Q (Stone, IAEA, INDC(NDS)-0833, 2021). A site's number counts its element's sites in the structure's order.", "Spin–orbit coupling is left out, which can move the gradients at and beside Hf and Sb. In our tests it moved some heavy elements' by next to nothing, and Bi's in Bi₂Se₃ by over half."], "caution": "Some of these results are doubtful; see the notes after them.", "values": {"sites": {"Hf1": {"Vzz_1e21_V_per_m2": -8.4, "asymmetry": 0.86, "isotope": "177Hf", "quadrupole_coupling_size_MHz": 685, "highest_NQR_line_MHz": 135}, "Hf2": {"Vzz_1e21_V_per_m2": -12.9, "asymmetry": 0.9, "isotope": "177Hf", "quadrupole_coupling_size_MHz": 1055, "highest_NQR_line_MHz": 206}, "Zr": {"Vzz_1e21_V_per_m2": -2.39, "asymmetry": 0.43, "isotope": "91Zr", "quadrupole_coupling_size_MHz": 10.2, "highest_NQR_line_MHz": 2.95}, "Ni1": {"Vzz_1e21_V_per_m2": -2.08, "asymmetry": 0.17, "isotope": "61Ni", "quadrupole_coupling_size_MHz": 8.15, "highest_NQR_line_MHz": 4.09}, "Ni2": {"Vzz_1e21_V_per_m2": 3.26, "asymmetry": 0.3, "isotope": "61Ni", "quadrupole_coupling_size_MHz": 12.8, "highest_NQR_line_MHz": 6.49}, "Pd1": {"Vzz_1e21_V_per_m2": -2.91, "asymmetry": 0.43, "isotope": "105Pd", "quadrupole_coupling_size_MHz": 46.4, "highest_NQR_line_MHz": 13.5}, "Pd2": {"Vzz_1e21_V_per_m2": 2.83, "asymmetry": 0.79, "isotope": "105Pd", "quadrupole_coupling_size_MHz": 45.2, "highest_NQR_line_MHz": 12.4}, "Sb1": {"Vzz_1e21_V_per_m2": -20.2, "asymmetry": 0.6, "Vzz_axis": "towards a neighbouring Hf", "isotope": "121Sb", "quadrupole_coupling_size_MHz": 265, "highest_NQR_line_MHz": 74.9}, "Sb2": {"Vzz_1e21_V_per_m2": -4.54, "asymmetry": 0.81, "Vzz_axis": "along b", "isotope": "121Sb", "quadrupole_coupling_size_MHz": 59.6, "highest_NQR_line_MHz": 16.3}, "Sb3": {"Vzz_1e21_V_per_m2": 9.48, "asymmetry": 0.39, "Vzz_axis": "at 23° to its shortest bond (to Ni)", "isotope": "121Sb", "quadrupole_coupling_size_MHz": 124, "highest_NQR_line_MHz": 36.3}, "Sb4": {"Vzz_1e21_V_per_m2": 18.8, "asymmetry": 0.0, "Vzz_axis": "towards a neighbouring Pd", "isotope": "121Sb", "quadrupole_coupling_size_MHz": 246, "highest_NQR_line_MHz": 73.9}}}, "structure": {"cell": {"a": 6.9, "b": 4.128, "c": 7.653, "beta": 90.14}, "sites": [["Hf", "1a", 0, 0, 0], ["Hf", "1b", 0.4585, 0.5, 0.5005], ["Zr", "1a", 0.526, 0, 0.085], ["Ni", "1a", 0.596, 0, 0.7322], ["Ni", "1b", 0.3832, 0.5, 0.8486], ["Pd", "1a", 0.1381, 0, 0.3623], ["Pd", "1b", 0.8316, 0.5, 0.2207], ["Sb", "1a", 0.2232, 0, 0.6961], ["Sb", "1a", 0.7455, 0, 0.4274], ["Sb", "1b", 0.2426, 0.5, 0.1631], ["Sb", "1b", 0.752, 0.5, 0.8639]], "relaxed_in": "r²SCAN", "starting_structure": "a calculated one from the Open Quantum Materials Database"}, "ground_state": {"method": "r²SCAN", "program": "our DFT code", "energy_above_hull_meV_per_atom": 130, "magnetic_order": "none"}, "notes_on_the_results": {"notes": ["By Löwdin's projections, Sb1's p orbital along the axis of Vzz holds 1.32 electrons, and the two across it 1.19 each on average; Sb3's p orbital along the axis of Vzz holds 1.23 electrons, and the two across it 1.28 each on average; Sb4's p orbital along the axis of Vzz holds 1.13 electrons, and the two across it 1.26 each on average. These counts move charge from anions to cations, so they compare only between sites with like neighbours, and to about 0.03 electron. In our tests an imbalance of under 0.2 electron followed the gradient poorly.", "The gradient at Pd1 and Pd2 is what is left of large parts that cancel. In our repeats of gradients over 0.3 × 10²¹ V/m² that passed our other checks, our DFT code's and VASP's sizes differed by over a quarter at 3 of 36 sites of Pd and 12 of 55 of Pt.", "The gradient at Ni1 and Ni2 is less sure than the known error says. In our repeats of gradients over 0.3 × 10²¹ V/m² that passed our other checks, our DFT code's and VASP's sizes differed by over a quarter at 17 of 48 sites of Ni and 12 of 44 of Ir, against 4% of all others.", "At Hf1, Hf2, Zr, Ni1, Ni2, Pd1 and Pd2, a coarser mesh of k-points may change the gradient by up to a quarter, or by 0.04 × 10²¹ V/m² where it is small.", "Where the asymmetry is near 1, Vzz's sign and axis say little."]}, "run_times": {"this_property": ["Our DFT code, r²SCAN single point with electric field gradients, 2 runs (11 atoms): 35 s (384 k-points) and 68 s (910 k-points) on 16 vCPUs (AMD EPYC).", "Our DFT code, r²SCAN single point (11 atoms, 384 k-points): 44 s on 16 vCPUs (AMD EPYC).", "Together these used 39 vCPU-minutes."]}}